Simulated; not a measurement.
{"material": "amorphous Si₃₆Ge₂₈Te₃₆", "family": "selector and phase-change alloys", "design": {"base": "Te", "second": "Si", "second_percent": 36, "third": "Ge", "third_percent": 28, "fourth": null, "fourth_percent": 0}, "nominal_atomic_percent": {"Ge": 28.0, "Si": 36.0, "Te": 36.0}, "method": "One cell of this glass, which learned potentials quenched from the melt and DFT then relaxed. One cell's values scatter about the glass's. The melts were cooled under a load, which was chosen to bring six trial glasses near their measured densities. So fast a quench leaves more disorder than a real glass has, and the composition may really crystallise or unmix. VASP then calculated the cells in r²SCAN+rVV10 at one k-point, without spin. A cell counts as relaxed if no force is over 0.15 eV/Å. A learned potential proposes how the ions follow a strain or a field, and directions in which it slides are pinned. That can leave one cell's modulus a fifth too high. The moduli are Voigt's averages, an upper bound. Neighbours are counted within 0.4 Å of the sum of their covalent radii but not across four-membered rings, and their means are over the atoms. The mean bond length averages each kind of bond's median. The formation energy is from the elements' crystals and molecules, whose runs had their own cutoff and k-meshes, with no correction. The electrons' responses are plain r²SCAN's. The spectrum is of independent electrons on a finer mesh, with the empty bands raised by HSE06's shift. Tauc's line is fitted where α is 100,000 to 400,000 per cm. The index is at 1550 nm, from that spectrum alone. The index leaves out the defects' absorption, below the Tauc gap or under 0.25 eV in r²SCAN. A nearly gapless cell's index can be a fifth from the others'.", "check_against_measurements": {"summary": "Against measurements on chalcogenide films and glasses, this method's mean error, and its root-mean-square error in a change, were: density 3% low and 4% (32 cases, and 1 with no value); Young's modulus 14% low and 20% (32 cases); index 7% high and 11% (18 cases); dielectric constant κ 4% high and 24% (8 cases, and 2 with no value); Tauc gap 22% low and 29% (27 cases). Over amorphous materials of all sorts, they were 1% high and 2% for 50 bond lengths, and 1% high and 13% for 53 coordination numbers. Between like materials the Tauc gap did no better than predicting no change. There were too few cases to judge dielectric constant κ. No formation energy or thermal conductivity was compared.", "properties": {"density": {"bar": "met", "least_change_taken_as_resolved": "10%"}, "Young's modulus": {"bar": "missed, with an error in a change of 20%, against a bar of 13% and 44% for predicting no change", "least_change_taken_as_resolved": "22%"}, "refractive index": {"bar": "missed, with an error in a change of 11%, against a bar of 3.5% and 22% for predicting no change", "least_change_taken_as_resolved": "13%"}, "mean bond length": {"bar": "missed, with an error in a change of 2.7% among films, against a bar of 2% and 22% for predicting no change", "least_change_taken_as_resolved": "4%"}, "mean coordination number": {"bar": "missed, with an error in a change of 13% (15% among films), against a bar of 10% and 69% for predicting no change", "least_change_taken_as_resolved": "17%"}}, "failed": {"Tauc gap, between like materials": "an error in a change of 29%, against a bar of 9% and 24% for predicting no change"}}, "atoms_in_the_cell": {"Ge": 28, "Si": 36, "Te": 36}, "density_g_per_cm3": 4.423, "youngs_modulus_gpa": 41.476, "mean_coordination": 3.3, "mean_bond_length_angstrom": 2.518, "formation_energy_ev_per_atom": 0.125, "bulk_modulus_gpa": 27.217, "shear_modulus_gpa": 16.643, "failures": [], "structure_from_the_learned_potential": {"cubic_cell_side_angstrom": 14.211, "positions_angstrom": {"Ge": [[11.627, 11.175, 11.332], [12.652, 10.614, 9.143], [11.977, 7.732, 12.618], [0.041, 2.02, 10.671], [10.326, 13.968, 4.516], [4.696, 6.502, 12.825], [0.073, 9.74, 3.124], [13.199, 8.25, 8.359], [2.437, 1.302, 10.686], [3.603, 8.79, 12.726], [5.64, 7.623, 9.57], [1.051, 7.754, 9.688], [5.248, 2.99, 5.438], [4.071, 1.66, 2.344], [11.053, 9.769, 5.558], [8.309, 2.619, 2.235], [5.302, 1.466, 13.959], [8.833, 13.678, 11.472], [0.644, 5.712, 10.967], [9.187, 11.294, 11.27], [12.71, 13.237, 11.975], [0.994, 7.018, 0.691], [11.388, 5.007, 10.353], [5.434, 7.373, 5.376], [11.071, 0.543, 8.438], [12.227, 11.139, 3.717], [12.997, 0.119, 9.86], [7.395, 8.074, 13.079]], "Si": [[9.843, 4.023, 8.808], [3.471, 9.842, 0.654], [1.631, 8.46, 4.49], [6.217, 11.811, 13.314], [12.661, 4.297, 13.764], [13.552, 4.074, 9.749], [13.911, 6.178, 2.518], [9.094, 7.197, 7.124], [3.133, 13.571, 1.886], [3.502, 2.483, 12.471], [12.074, 9.992, 13.297], [8.222, 10.427, 13.306], [10.619, 4.575, 12.632], [7.473, 8.566, 6.114], [10.753, 13.133, 6.757], [4.554, 11.935, 0.826], [11.772, 7.382, 10.228], [1.091, 13.995, 0.686], [10.766, 10.968, 7.644], [0.643, 12.775, 12.96], [0.135, 10.536, 13.556], [5.493, 1.989, 7.801], [12.075, 0.582, 13.614], [4.507, 8.187, 1.917], [8.468, 2.764, 10.226], [8.953, 10.372, 9.062], [8.957, 2.916, 12.556], [3.34, 8.165, 8.939], [13.82, 6.223, 13.085], [11.192, 2.675, 7.402], [1.216, 9.429, 1.042], [8.892, 0.636, 9.422], [3.955, 8.819, 4.112], [9.732, 0.814, 13.306], [13.537, 2.307, 12.937], [4.544, 11.101, 4.627]], "Te": [[6.574, 9.983, 8.049], [6.014, 3.292, 9.938], [4.281, 6.25, 7.487], [2.778, 13.077, 11.642], [8.659, 10.028, 4.477], [2.856, 2.284, 4.718], [12.955, 14.09, 1.708], [1.11, 5.987, 4.599], [10.247, 10.834, 0.657], [3.427, 5.981, 1.015], [5.405, 10.2, 11.474], [6.242, 13.946, 11.846], [3.042, 1.347, 8.112], [12.675, 4.019, 2.088], [2.306, 12.194, 3.836], [12.89, 13.238, 5.335], [9.889, 6.702, 13.857], [9.278, 7.881, 9.684], [6.977, 3.631, 14.037], [8.123, 4.948, 7.199], [6.957, 7.768, 1.579], [7.16, 0.028, 7.652], [3.286, 10.345, 7.694], [12.277, 8.051, 2.424], [6.08, 5.189, 4.082], [8.581, 0.125, 1.189], [6.395, 1.277, 3.748], [1.429, 9.696, 11.44], [13.479, 3.808, 7.251], [10.398, 2.402, 5.035], [6.164, 11.707, 2.731], [1.554, 2.296, 0.072], [0.222, 12.517, 8.716], [0.898, 9.911, 6.412], [3.106, 4.857, 11.34], [11.194, 7.139, 5.854]]}}, "structure_relaxed_by_dft": {"cubic_cell_side_angstrom": 14.208, "positions_angstrom": {"Ge": [[11.6, 11.124, 11.296], [12.642, 10.571, 9.114], [11.999, 7.669, 12.608], [0.051, 1.999, 10.676], [10.215, 13.984, 4.548], [5.318, 6.526, 13.462], [0.068, 9.754, 3.058], [13.222, 8.198, 8.338], [2.455, 1.353, 10.709], [3.746, 8.564, 12.694], [5.67, 7.635, 9.531], [1.023, 7.691, 9.78], [5.234, 3.145, 5.446], [4.052, 1.643, 2.293], [11.07, 9.736, 5.491], [8.352, 2.46, 2.245], [5.257, 1.501, 14.027], [8.851, 13.69, 11.448], [0.802, 5.609, 11.003], [9.165, 11.316, 11.222], [12.684, 13.185, 11.946], [1.018, 7.023, 0.672], [11.425, 4.983, 10.335], [5.414, 7.407, 5.401], [11.054, 0.547, 8.429], [12.226, 11.184, 3.642], [12.978, 0.111, 9.854], [6.999, 8.382, 12.671]], "Si": [[9.863, 4.002, 8.819], [3.497, 9.786, 0.566], [1.641, 8.536, 4.488], [6.204, 11.909, 13.306], [12.675, 4.286, 13.754], [13.609, 4.072, 9.742], [13.893, 6.231, 2.5], [9.138, 7.161, 7.097], [3.155, 13.527, 1.838], [3.468, 2.55, 12.525], [12.032, 9.934, 13.276], [8.157, 10.488, 13.242], [10.64, 4.55, 12.617], [7.494, 8.538, 6.098], [10.728, 13.112, 6.761], [4.539, 11.882, 0.83], [11.803, 7.372, 10.205], [1.121, 13.939, 0.646], [10.762, 10.931, 7.583], [0.645, 12.718, 12.918], [0.106, 10.467, 13.487], [5.492, 2.001, 7.789], [12.088, 0.543, 13.618], [4.436, 8.276, 2.064], [8.441, 2.778, 10.228], [8.964, 10.365, 9.023], [8.977, 2.88, 12.559], [3.298, 8.086, 8.974], [13.872, 6.182, 13.062], [11.202, 2.675, 7.398], [1.23, 9.433, 0.991], [8.868, 0.65, 9.394], [3.963, 8.993, 4.238], [9.771, 0.776, 13.314], [13.536, 2.288, 12.941], [4.617, 11.246, 4.786]], "Te": [[6.613, 10.037, 7.985], [5.993, 3.302, 9.937], [4.271, 6.16, 7.486], [2.77, 13.071, 11.582], [8.66, 9.928, 4.392], [2.837, 2.336, 4.655], [13.01, 14.071, 1.718], [1.028, 6.089, 4.663], [10.154, 10.676, 0.647], [3.371, 6.026, 1.33], [5.335, 10.312, 11.443], [6.262, 14.023, 11.85], [3.016, 1.43, 8.11], [12.709, 4.022, 2.077], [2.325, 12.248, 3.857], [12.851, 13.275, 5.303], [9.77, 6.691, 13.609], [9.263, 7.876, 9.672], [7.032, 3.586, 14.112], [8.095, 4.935, 7.275], [6.81, 7.584, 1.542], [7.116, 14.191, 7.68], [3.221, 10.294, 7.774], [12.224, 8.063, 2.381], [6.154, 5.324, 3.984], [8.562, 14.185, 1.142], [6.336, 1.321, 3.763], [1.365, 9.756, 11.391], [13.525, 3.729, 7.24], [10.325, 2.43, 5.055], [6.173, 11.677, 2.727], [1.524, 2.288, 0.107], [0.22, 12.506, 8.724], [0.853, 10.031, 6.361], [3.27, 4.969, 11.685], [11.208, 7.087, 5.785]]}}, "run_times": ["melt and quench on a learned NEP in LAMMPS, and an anneal on PET-MAD-S 1.6, 6 runs (100 atoms): 758 to 1,044 s each on 4 vCPUs (AMD EPYC, Intel Xeon).", "r²SCAN+rVV10 relaxation in VASP, 6 runs (100 atoms): 203 to 1,253 s each on 16 vCPUs (AMD EPYC, Intel Xeon).", "r²SCAN response to a field in VASP, 4 runs (100 atoms): 1,338 to 3,678 s each on 16 vCPUs (AMD EPYC, Intel Xeon).", "r²SCAN+rVV10 force constants in VASP, 4 runs (100 atoms): 318 to 636 s each on 16 vCPUs (AMD EPYC, Intel Xeon).", "r²SCAN+rVV10 elastic constants in VASP, 6 runs (100 atoms): 585 to 1,169 s each on 16 vCPUs (AMD EPYC, Intel Xeon).", "HSE06 levels in VASP, 4 runs (100 atoms): 122 to 174 s each on 16 vCPUs (AMD EPYC, Intel Xeon).", "r²SCAN optical spectrum in VASP, 4 runs (100 atoms): 281 to 521 s each on 16 vCPUs (AMD EPYC, Intel Xeon)."]}